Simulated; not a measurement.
{"formula": "HgMn2SnCl8", "space_group": "P2/m", "property": "effective masses", "method": {"name": "r²SCAN+U+rVV10 without spin–orbit coupling or phonons, as the bare bands' conductivity masses, averaged over each edge's carriers at 300 K", "program": "The DFT code and BoltzTraP2 26.3.1", "known_error": "We have no test on magnets, whose masses depend strongly on the functional and the U."}, "notes": ["A carrier's mass is the harmonic mean over directions.", "The distance to the next band is the least at one k-point, among the states within 0.1 eV of the edge.", "The moments are held in their order, which a real crystal may have lost at 300 K. Another order, even of nearly the same energy, can halve or double a heavy mass.", "These masses can depend strongly on the U, and with the same U two codes differed by a quarter in one of our tests. Real carriers in such a crystal may hop as small polarons, which are left out.", "The remaining notes are on the crystal's structure and ground state.", "In our tests on five chlorides and bromides, the gap in r²SCAN with a U was up to 1.5 eV too narrow.", "r²SCAN+U+rVV10 can choose the wrong magnetic order, or give one to a crystal that really has none."], "values": {"electron_mass_mₑ": 1.3, "electron_masses_by_direction_mₑ": {"at 10° from [10−1]": 0.79, "at 7° from [101]": 1.7, "along b": 2.4}, "electron_density_of_states_mass_mₑ": 1.3, "effective_density_of_conduction_states_at_300_K_per_cm3": 3.8e+19, "distance_to_the_next_conduction_band_of_its_spin_eV": 0.09, "hole_mass_mₑ": 1.5, "hole_masses_by_direction_mₑ": {"along [10−1]": 0.75, "along b": 1.8, "at 5° from [101]": 8.3}, "hole_density_of_states_mass_mₑ": 2.0, "effective_density_of_valence_states_at_300_K_per_cm3": 7e+19, "distance_to_the_next_valence_band_of_its_spin_eV": 0.03}, "structure": {"cell": {"a": 6.023, "b": 7.757, "c": 6.373, "beta": 90.37}, "sites": [["Hg", "1a", 0, 0, 0], ["Mn", "2l", 0.5, 0.2439, 0.5], ["Sn", "1b", 0, 0.5, 0], ["Cl", "2m", 0.2653, 0, 0.6481], ["Cl", "2n", 0.2752, 0.5, 0.6404], ["Cl", "4o", 0.2615, 0.2372, 0.1694]], "relaxed_in": "r²SCAN+U+rVV10 (U = 1.7 eV on Mn)", "starting_structure": "a calculated one from the Alexandria database"}, "ground_state": {"method": "r²SCAN+U+rVV10", "program": "dft", "energy_above_hull_meV_per_atom": 71, "magnetic_order": "antiferromagnetic"}, "notes_on_the_results": {"notes": ["The magnetic cell is twice as large as the crystal's primitive cell. That folds the bands, so the next band can be the same one, brought from another wavevector."]}, "run_times": {"this_property": ["r²SCAN+U+rVV10 single point with band energies, 5 runs (24 atoms, 75 k-points, spin-polarised): from 44 s (bands at 33 k-points) to 4.0 min (bands at 320 k-points) on 16 vCPUs (Intel Xeon), summing to 14 min.", "BoltzTraP2, band interpolation and Boltzmann transport (24 atoms, 8 bands, 485 irreducible k-points): 3 s on 4 vCPUs (AMD EPYC).", "Together these used 3.7 vCPU-hours."]}}